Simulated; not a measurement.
{"formula": "V3Pd6Pt2", "space_group": "P-1", "property": "orbital make-up of the electronic states", "method": {"name": "r²SCAN, with Löwdin's projections of the states", "program": "our DFT code", "known_error": "In our tests on 61 crystals, our DFT code and VASP agreed within 0.05 eV on a centre and 1 point on a share nine times in ten, but another choice of orbitals often changes a share by 10 to 60% of itself, and typically moves a centre by 0.1 eV, or by 0.3 for an early metal's d and 0.7 for a metal's p."}, "notes": ["Our DFT code projects the states on free atoms' orbitals, made orthogonal by Löwdin's method, and our own script averages over energy, so counts and shares are approximate.", "A shell's centre is the mean energy of the middle 80% of its filled states, over all its element's atoms, and its marks are the means around their 10% and 90% points. Its count includes its share of the bonds, so a formally empty shell has one too.", "Energies are from the Fermi level, and states are counted down to −12 eV, or −17 for V 3d. A shell may have gaps between its marks, so its centre is a mean and needn't be a level. Weight in a distant band can pull a mark far out, and the centre too.", "Densities of states are of both spins, and are converged to about 5%, except beside narrow peaks and in dips. Those at the Fermi level are averaged over about 0.1 eV, so beside a steep edge they take in its tail.", "The rest of the states lies in shells that aren't named, such as most elements' outer s, or in no orbital, as between the atoms. Most metals' empty p shells aren't projected on, so their neighbours' counts and shares take in part of that weight.", "These states are calculated without spin–orbit coupling, which would split Pt 5d.", "The remaining notes are on the crystal's structure and ground state.", "r²SCAN can give a metal moments that are too large, or that the real one lacks, and can choose the wrong order."], "structure": {"cell": {"a": 4.753, "b": 6.143, "c": 6.144, "alpha": 107.95, "beta": 97.01, "gamma": 104.82}, "sites": [["V", "1a", 0, 0, 0], ["V", "2i", 0.3755, 0.4644, 0.2618], ["Pd", "2i", 0.0841, 0.3629, 0.8194], ["Pd", "2i", 0.179, 0.7239, 0.6414], ["Pd", "2i", 0.2772, 0.1035, 0.4513], ["Pt", "2i", 0.4631, 0.8157, 0.087]], "relaxed_in": "r²SCAN", "starting_structure": "a calculated one from the Alexandria database"}, "values": {"filled_shells": {"V 3d": {"electrons_per_atom": 3.7, "centre_eV": -1.87, "lower_mark_eV": -4.8, "upper_mark_eV": -0.3}, "Pd 4d": {"electrons_per_atom": 9.3, "centre_eV": -3.18, "lower_mark_eV": -5.2, "upper_mark_eV": -1.1}, "Pt 5d": {"electrons_per_atom": 9.0, "centre_eV": -3.61, "lower_mark_eV": -5.5, "upper_mark_eV": -1.1}}, "states_at_the_fermi_level_per_eV_per_atom": 0.87, "mean_states_per_eV_per_atom_in_ranges_from_the_fermi_level": {"−1.5 to 0 eV": 1.1, "−0.3 to 0 eV": 0.88, "0 to 0.3 eV": 0.8, "0 to 1.5 eV": 0.82}, "shares_at_the_fermi_level_percent": {"V 3d": 48, "Pd 4d": 29, "Pt 5d": 10, "the rest": 14}, "states_at_the_fermi_level_per_eV_per_atom_of_its_element": {"V 3d": 1.51, "Pd 4d": 0.46, "Pt 5d": 0.47}}, "ground_state": {"method": "r²SCAN", "program": "our DFT code", "energy_above_hull_meV_per_atom": 72, "magnetic_order": "antiferromagnetic"}, "notes_on_the_results": {"notes": ["Within 1.5 eV of the Fermi level the density of states, per eV and atom and averaged over about 0.1 eV, is highest (1.25) at −1.25 eV. Within 1.5 eV of the Fermi level it is lowest (0.72) at +0.30 eV."]}, "run_times": {"this_property": ["Our DFT code, r²SCAN single point with density of states (22 atoms, 210 k-points, 1,080-point k-mesh for the density of states, spin-polarised): 22 min on 16 vCPUs (Intel Xeon)."]}}